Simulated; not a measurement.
{"fragment": "SiH2CH3", "formula": "SiCH5", "covered_by": "CH3*, 6 in the cell, or 5.2 a nm²", "face": "NiSi₂(111)", "about": "Part of a network of reactions for the thermal atomic layer deposition of NiSi2 on itself. The slab was cut from the crystal at rev-vdW-DF2's lattice (a = 5.437 Å), and is 10.9 Å thick, with its lowest 50% of atoms held and Si outermost. In rev-vdW-DF2 it had the lowest surface energy of 18 endings of 9 low-index faces that aren't polar, each in its smallest cell, at chemical potentials midway between those of the film's equilibria with its two neighbouring solids. In rev-vdW-DF2's tests of this slab with Cl, CO and an adatom, a finer k-mesh than the energies' moved an energy of adsorption by up to 0.02 eV (2.5%), a wider cell (where the site was the same) by 0.009 eV (1.1%), and more held layers by 0.01 eV (1.2%), where the percentages are of those energies' mean size.", "method": "Plane-wave PAW DFT in our DFT code. rev-vdW-DF2 made the structures and vibrations, from starts that learned potentials proposed, and r²SCAN+rVV10, optB88-vdW and RPBE are single points on those structures. optB88-vdW is close kin to rev-vdW-DF2, so their agreement shows little. RPBE has no dispersion, so it binds large fragments too weakly, to the slab and to each other. A star marks what is adsorbed. Energies are electronic, with no zero-point energy unless they say so. PET-MAD ran with D3 dispersion. The slab is Ni36Si72, with its lowest 54 atoms held, in a cell of 1.15 nm² by 27.5 Å, with a dipole correction. Its k-mesh is 2×2 shifted for structures and 3×3 shifted for energies, which are extrapolated from a Gaussian smearing of 0.2 eV. Each energy had a search for lower electronic states. rev-vdW-DF2's also tested for a magnet, and the other methods have spin only where it found one. In a bond or a structure the slab's atoms are marked (s) and the layer's (l), and z is from the slab's highest atom under the layer alone. Atoms count as bonded within 1.22 times the sum of their covalent radii plus 0.1 Å, and hollows of different stacking aren't told apart. Wavenumbers are with the slab held still, so by the reduced mass the stretch of a bond to one of its atoms is too low, by up to about half where that atom is much the lighter. The layer is held still too, so the stretch of a heavy atom's bond to one of its light atoms can be several times too low. The layer's copies are spectators, and whatever the equation names is added to them. Every structure has that same count, which stay whole on the slab but are arranged anew, and its energy is taken against the layer alone, as its own search arranged it, which needn't be the lowest way. What is added can squeeze the spectators into the rest of a small cell, which can cost more than on a wide face at this coverage. Only a metal atom that is added, bare or in a complex, may bond to spectators, and not if one of its ligands is their like. Any other bond to one counts as another species, and so as another step. Whether such a layer would form, or last at a process's temperature, isn't tested here.", "the_layer_alone_in_rev-vdW-DF2": {"copies_by_their_bonds": {"C to 1 Si": 6}}, "known_errors": ["Against 9 binding energies of H, O and small molecules on Ru, Rh and Ir, derived from measurements, the mean absolute error was 0.33 eV (29% of the mean size) in rev-vdW-DF2, 0.49 (43%) in r²SCAN+rVV10, 0.33 (29%) in optB88-vdW and 0.29 (25%) in RPBE. In rev-vdW-DF2, all of them were too strong. RPBE's error is mostly that of NH₃ and two alkanes, which it binds too weakly or not at all. In rev-vdW-DF2, 7 differences between them of over 0.2 eV (0.61 on average) were 25% off, and 100% had the right sign. So rev-vdW-DF2 missed our pass mark (0.2 eV and 25%, with differences under 50% off and 85% right in sign). Trends between faces are barely tested. No measured case had a halogen, a precursor or a large ligand, or was on Mo or a compound.", "That check is of clean faces. Among spectators only two values were checked, water's binding among O on Ru and CO's barrier to burning among O on Rh (with 0.44 of a layer, against the measured 0.5), and the mean absolute error was 0.18 eV (20% of the mean size) in rev-vdW-DF2, 0.33 (37%) in r²SCAN+rVV10, 0.18 (21%) in optB88-vdW and 0.27 (30%) in RPBE. These are too few for a pass.", "A lower arrangement may exist. A fragment that is no step's reactant has seldom had such a start.", "Of 161 random states and tops on covered faces, a search twice as long from another seed found one lower by over 0.1 eV for 29 (18%), by 1.12 eV at most, and only a higher one for 25. It found one for 1 of the 2 that had none.", "In 14 random cases with no spin in the narrower cells, VASP's r²SCAN+rVV10 gave the saddles' heights over their two ends within 0.008 eV of this program's on average (1.0% of their mean size), and 0.04 eV at worst."], "search": "The learned potential PET-MAD relaxed 65 starts, and then 32 changes to the lowest. Some were set aside, as a spectator rose out of contact with the slab (2 starts). Another learned potential relaxed the lowest again. DFT relaxed 4 of the proposed structures.", "reaction": "CH4(g) + SiH4(g) → SiH2CH3* + 1.5 H2(g)", "its_energy_eV": {"covered": {"rev-vdW-DF2": -0.22, "r²SCAN+rVV10": -0.33, "optB88-vdW": -0.27, "RPBE": 0.69, "range": "1.02 eV, 270% of their mean size (0.11 eV without RPBE)", "signs": "differ, but only by RPBE's"}, "clean": {"rev-vdW-DF2": -0.49, "r²SCAN+rVV10": -0.58, "optB88-vdW": -0.53, "RPBE": 0.07}}, "rise_from_the_clean_face_eV": {"rev-vdW-DF2": 0.27, "r²SCAN+rVV10": 0.25, "optB88-vdW": 0.25, "RPBE": 0.62, "range": "0.37 eV, 106% of their mean size (0.02 eV without RPBE)", "signs": "agree"}, "in_rev-vdW-DF2": {"bonded": "Si to 1 Si", "bonded_on_the_clean_face": "Si to 1 Si", "bonds_to_the_slab_Å": {"Si5–Si(s)": [2.37]}, "own_bonds_Å": {"C1–H2": 1.1, "C1–H3": 1.1, "C1–H4": 1.1, "C1–Si5": 1.88, "Si5–H6": 1.5, "Si5–H7": 1.49}, "bader_charge_e": 0.06, "bader_charges_e": {"C1": -0.71, "H2": 0.01, "H3": 0.02, "H4": 0.01, "Si5": 2.04, "H6": -0.66, "H7": -0.65}, "work_function_eV": {"the_layer_alone": 4.17, "with_it": 4.09}, "wavenumbers_cm-1": "69 85 146 157 171 268 437 585 651 680 836 859 920 1227 1394 1402 2129 2163 2933 3008 3017", "to_the_nearest_spectators_Å": ["H7–H(l) 2.22", "H6–H(l) 2.39", "Si5–H(l) 2.89"], "structure_Å": "C1 0.00 0.00 3.00; H2 -1.04 0.28 2.77; H3 0.66 0.76 2.54; H4 0.14 0.02 4.09; Si5 0.40 -1.72 2.35; H6 -0.55 -2.71 2.95; H7 1.75 -2.12 2.85; Si(s) 0.38 -1.88 -0.01; H(l) 3.82 -2.73 2.32; H(l) -2.11 -4.39 2.29; H(l) -2.45 -2.20 2.23"}, "run_times": ["a search for a fragment's layers with the learned potential PET-MAD (180 atoms): 7,710 s on 16 vCPUs (AMD EPYC).", "anneals by molecular dynamics, and relaxations with a learned potential, and not DFT (132 atoms): 97 s on one shared H100.", "relaxations with a learned potential, and not DFT, 2 runs (132 to 139 atoms): 1 s each on one shared H100.", "rev-vdW-DF2 relaxation of a slab in our DFT code, 7 runs (132 to 139 atoms): 72 to 120 s each on 16 vCPUs (AMD EPYC).", "rev-vdW-DF2 single point on a slab in our DFT code, with a search for lower electronic states, 3 runs (132 to 139 atoms): 97 to 765 s each on 16 vCPUs (AMD EPYC, Intel Xeon).", "a search for a fragment's poses with the learned potential PET-MAD (115 atoms): 295 s on 16 vCPUs (AMD EPYC).", "a search for a fragment's poses among spectators with the learned potential PET-MAD (139 atoms): 536 s on 16 vCPUs (AMD EPYC).", "r²SCAN+rVV10 single point on a slab in our DFT code, with a search for lower electronic states, 2 runs (132 to 139 atoms): 200 to 224 s each on 16 vCPUs (AMD EPYC).", "optB88-vdW single point on a slab in our DFT code, with a search for lower electronic states, 2 runs (132 to 139 atoms): 58 to 85 s each on 16 vCPUs (AMD EPYC).", "RPBE single point on a slab in our DFT code, with a search for lower electronic states, 2 runs (132 to 139 atoms): 50 to 65 s each on 16 vCPUs (AMD EPYC).", "rev-vdW-DF2 force constants of an adsorbate by finite differences in our DFT code, 2 runs (139 atoms): 272 to 417 s each on 16 vCPUs (AMD EPYC)."]}